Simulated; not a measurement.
{"material": "amorphous SiO₂/largely crystalline HfO₂ with an oxide layer of 75% Al and 25% Po", "family": "dipole layers between amorphous silica and largely crystalline hafnia", "design": {"dopant": "Po", "codopant": "Al", "share": 75}, "added_cations_1e14_per_cm2": {"Al": 5.44, "Po": 1.81}, "method": "Learned potentials made this structure. NEP89 quenched the two films, and PET-MAD relaxed them, and then, with every mass set to 25 u, melted the middle of the stack at 5000 K, held it at 3200 K for 4.5 ps, cooled it to 1400 K in 9 ps and then to 100 K, and relaxed it. r²SCAN at 500 eV (PAW, Γ point, dipole correction) then relaxed it for up to 12 steps, towards 0.12 eV/Å. Atoms tagged 0 stayed where the potentials put them, and those tagged 2 moved as one body. The undoped stacks' and crystalline oxides' values were calculated beforehand in the DFT code, with the same PAW files. A threshold shift is the vacuum step of a blank, which is the same stack with a layer of HfO₂, less this stack's.", "check_against_measurements": "This method missed its check: for six elements, differences between mean shifts were 0.32 V off, where 0.25 was allowed and predicting no change gives 0.44. That supports a large change's direction, and not its size. The other quantities are unchecked. Measured with Al alone, in other stacks: +40 mV for each 10¹⁴/cm² (Suarez-Segovia et al., IEEE Electron Device Letters), and +0.12 V for 0.56 nm of its oxide (Zheng et al., IEEE Transactions on Electron Devices, 2022). No measured shift was compared for Po.", "limits": "There is no silicon channel, gate metal or fixed charge, and the layer was put at the interface by hand. The potentials have no explicit long-range electrostatics. PET-MAD's energies favour large dipoles more than r²SCAN's do, so it probably exaggerates differences between layers. The slab's free faces can set its gap. The melt's height is fixed by an assumed volume for each oxide, which the added thickness mostly repeats.", "note": "This is one small glass. Its step scatters from glass to glass by 0.6 to 1.2 V, depending on the layer, so only the mean of many is a prediction. A state's shares are as the DFT code divides it among the atoms, and another division would give other shares.", "zero_of_the_shifts": "The blank only adds HfO₂ to HfO₂, which should shift nothing, yet its vacuum step lies 0.26 ± 0.05 V from that of the stack with no layer, for an unknown cause. So the zero of these shifts is unsure by about that much, and those from the blank were mostly more negative than the measured ones.", "threshold_shift_of_all_cells_V": {"mean": -0.368, "standard_error": 0.079, "cells": 126, "mean_from_the_stack_with_no_layer": -0.106}, "r2SCAN": {"vacuum_step_hafnia_less_silica_eV": -0.865, "slab_gap_eV": 3.2, "highest_filled_state_shares": {"O": 0.94, "Si": 0.0, "Hf": 0.06, "Al": 0.0, "Po": 0.0}, "lowest_empty_state_shares": {"O": 0.46, "Si": 0.01, "Hf": 0.05, "Al": 0.02, "Po": 0.46}, "threshold_shift_V": -0.549, "largest_force_left_eV_per_angstrom": 0.113, "dopants": {"Al": {"effective_coordination_number": 4.23, "oxygen_bond_angstrom": 1.794, "share_of_its_oxygens_on_Si": 0.25, "share_of_its_oxygens_on_Hf": 0.75}, "Po": {"effective_coordination_number": 3.66, "oxygen_bond_angstrom": 2.067, "share_of_its_oxygens_on_Si": 0.38, "share_of_its_oxygens_on_Hf": 0.25}}, "Si_O_Si_bridges": 42, "oxygens_on_one_Si": 13, "O_O_bonds": 0}, "structure_from_the_learned_potentials": {"cell_angstrom": [10.5, 10.5, 29.0], "elements": "O O O O O Si Si O Si Si Si O Si Si O O O Si O Si Si O O Si Si Si O O O O O Si O O O O O O O O Si O O O Si O O O O O O O O Si O O O Si Si O Si Si Si O Si O Si O O O O O Hf O O O Hf O Hf O O O O O O O Hf O O O Hf Hf O O O O Hf O O O O O O Hf Hf O Hf O Hf O O Hf O O Hf Hf O O Hf O Hf O Hf O Hf O Hf O O Hf O Hf O O Hf O O O O O O O Hf Hf O O O Al Al Al O O O O Po Al O Al O O O Po O Al O", "tags": "101011000000111100101101001100010011001110100001010111001011010010110110211222221212112212212221212111111112222111222112211211122212121221211211111111111111111111111", "positions_angstrom": [[9.424, 7.4, 10.568], [6.463, 9.793, 5.394], [4.021, 9.403, 19.963], [7.145, 3.904, 5.775], [2.272, 4.981, 15.286], [9.369, 0.76, 9.175], [5.062, 9.721, 6.232], [4.737, 3.018, 6.318], [2.286, 0.317, 6.312], [1.471, 7.931, 7.581], [6.609, 5.971, 8.667], [3.157, 4.156, 8.048], [1.441, 1.46, 15.907], [8.515, 6.087, 10.894], [1.142, 8.082, 9.169], [10.416, 4.433, 13.996], [5.326, 6.929, 8.292], [5.747, 4.28, 6.51], [2.254, 8.487, 14.168], [3.699, 2.698, 7.508], [0.12, 8.526, 10.352], [7.159, 1.174, 12.773], [3.79, 0.089, 5.676], [0.748, 4.523, 15.383], [8.681, 3.822, 6.343], [6.807, 9.943, 8.661], [9.975, 9.983, 9.97], [5.184, 9.866, 12.223], [4.597, 8.189, 6.122], [6.177, 4.528, 8.06], [0.676, 4.201, 8.687], [3.896, 1.678, 10.192], [8.748, 3.639, 7.963], [8.982, 10.395, 5.455], [8.177, 5.943, 12.495], [7.011, 6.07, 10.226], [1.889, 9.407, 7.023], [8.011, 6.479, 7.946], [9.768, 2.179, 9.891], [7.733, 0.669, 9.199], [2.209, 4.153, 9.362], [4.516, 2.015, 8.727], [2.589, 5.512, 10.158], [9.978, 0.842, 7.671], [9.97, 1.032, 6.055], [5.452, 10.163, 7.771], [8.366, 7.775, 5.632], [2.596, 2.759, 10.222], [2.732, 6.909, 7.328], [2.171, 6.527, 12.469], [0.962, 0.732, 5.447], [1.029, 8.644, 11.677], [3.672, 0.03, 10.207], [1.363, 7.81, 13.038], [9.45, 2.54, 5.696], [2.49, 1.681, 7.185], [3.905, 7.882, 10.857], [7.912, 9.303, 5.973], [4.681, 9.33, 10.774], [6.104, 9.2, 9.932], [9.066, 6.73, 6.687], [3.297, 6.419, 11.319], [4.341, 6.862, 6.983], [4.889, 5.607, 6.078], [5.565, 0.918, 12.637], [9.337, 5.275, 6.005], [9.73, 3.687, 9.246], [5.052, 4.145, 15.235], [0.046, 7.358, 7.017], [10.337, 5.714, 16.117], [9.242, 4.727, 10.385], [7.828, 9.237, 7.607], [9.58, 9.446, 22.066], [4.138, 2.551, 20.025], [6.561, 1.963, 16.163], [0.193, 0.696, 21.787], [6.912, 7.696, 23.157], [5.76, 2.446, 23.596], [4.321, 2.444, 22.077], [2.952, 9.437, 23.539], [9.387, 9.577, 19.936], [0.508, 5.946, 23.602], [9.096, 4.152, 17.971], [5.761, 5.949, 23.596], [7.556, 4.759, 15.062], [1.709, 9.865, 18.972], [6.913, 4.196, 23.162], [2.951, 5.941, 23.55], [6.092, 9.829, 16.016], [0.194, 4.194, 21.79], [9.578, 2.446, 22.069], [10.381, 9.458, 18.163], [2.915, 0.694, 21.591], [5.441, 4.194, 21.78], [2.952, 2.436, 23.555], [1.834, 2.299, 19.203], [9.579, 5.946, 22.065], [3.872, 6.055, 19.658], [0.509, 2.443, 23.606], [8.485, 0.232, 17.753], [9.416, 2.376, 19.896], [0.866, 7.545, 18.738], [8.265, 7.74, 15.14], [4.463, 0.831, 15.948], [10.142, 6.05, 18.185], [6.698, 9.318, 19.58], [9.105, 5.895, 14.322], [5.442, 7.692, 21.771], [4.324, 5.942, 22.076], [2.918, 7.682, 21.591], [8.2, 2.45, 23.534], [7.595, 7.574, 19.553], [0.632, 3.134, 16.247], [4.434, 0.826, 17.903], [1.661, 7.691, 23.176], [1.659, 4.191, 23.182], [8.168, 4.196, 21.577], [10.43, 7.427, 13.785], [2.828, 8.013, 19.093], [8.168, 0.7, 21.577], [6.909, 0.697, 23.16], [9.167, 5.938, 19.949], [3.232, 0.74, 19.423], [8.2, 9.447, 23.527], [2.907, 4.068, 19.463], [3.05, 8.121, 17.138], [7.7, 0.505, 19.598], [2.916, 4.184, 21.598], [0.51, 9.444, 23.603], [4.325, 9.442, 22.068], [5.539, 6.863, 14.331], [1.661, 0.692, 23.178], [0.278, 8.914, 16.137], [0.196, 7.697, 21.782], [7.718, 4.024, 19.45], [5.761, 9.446, 23.59], [8.2, 5.95, 23.529], [8.856, 7.716, 17.981], [8.171, 7.694, 21.575], [6.843, 2.269, 19.506], [6.56, 5.824, 19.735], [5.439, 0.696, 21.775], [0.1, 2.76, 18.318], [6.385, 7.855, 15.834], [2.952, 2.358, 15.991], [4.508, 5.509, 11.917], [8.674, 0.085, 15.145], [2.073, 8.847, 15.848], [7.472, 0.485, 16.345], [5.298, 5.617, 18.402], [4.812, 1.207, 14.023], [5.901, 7.071, 17.532], [1.083, 4.639, 18.704], [9.659, 9.731, 13.096], [5.838, 5.101, 13.425], [9.62, 8.905, 14.725], [3.887, 4.517, 17.71], [3.485, 4.056, 16.061], [4.913, 1.915, 11.452], [2.544, 0.066, 15.884], [0.53, 0.981, 17.258], [9.275, 1.124, 13.454], [6.466, 4.374, 17.76], [6.588, 3.72, 16.17], [0.693, 1.248, 14.485]]}, "structure_after_r2SCAN": {"cell_angstrom": [10.5, 10.5, 29.0], "elements": "O O O O O Si Si O Si Si Si O Si Si O O O Si O Si Si O O Si Si Si O O O O O Si O O O O O O O O Si O O O Si O O O O O O O O Si O O O Si Si O Si Si Si O Si O Si O O O O O Hf O O O Hf O Hf O O O O O O O Hf O O O Hf Hf O O O O Hf O O O O O O Hf Hf O Hf O Hf O O Hf O O Hf Hf O O Hf O Hf O Hf O Hf O Hf O O Hf O Hf O O Hf O O O O O O O Hf Hf O O O Al Al Al O O O O Po Al O Al O O O Po O Al O", "tags": "101011000000111100101101001100010011001110100001010111001011010010110110211222221212112212212221212111111112222111222112211211122212121221211211111111111111111111111", "positions_angstrom": [[9.436, 7.439, 10.52], [6.463, 9.793, 5.394], [3.83, 9.808, 19.811], [7.145, 3.904, 5.775], [2.198, 5.317, 15.093], [9.325, 0.802, 9.15], [5.062, 9.721, 6.232], [4.737, 3.018, 6.318], [2.286, 0.317, 6.312], [1.471, 7.931, 7.581], [6.609, 5.971, 8.667], [3.157, 4.156, 8.048], [1.324, 1.826, 15.77], [8.516, 6.144, 10.859], [1.148, 8.109, 9.161], [10.314, 4.771, 13.867], [5.326, 6.929, 8.292], [5.747, 4.28, 6.51], [2.196, 8.749, 14.071], [3.699, 2.698, 7.508], [0.097, 8.594, 10.298], [7.126, 1.4, 12.691], [3.79, 0.089, 5.676], [0.676, 4.879, 15.232], [8.681, 3.822, 6.343], [6.807, 9.943, 8.661], [9.893, 9.999, 9.898], [5.212, 9.991, 12.209], [4.597, 8.189, 6.122], [6.177, 4.528, 8.06], [0.676, 4.201, 8.687], [3.861, 1.71, 10.175], [8.748, 3.639, 7.963], [8.982, 10.395, 5.455], [8.137, 6.1, 12.443], [7.001, 6.087, 10.219], [1.889, 9.407, 7.023], [8.011, 6.479, 7.946], [9.733, 2.204, 9.9], [7.692, 0.72, 9.147], [2.204, 4.183, 9.357], [4.516, 2.015, 8.727], [2.551, 5.557, 10.146], [9.978, 0.842, 7.671], [9.97, 1.032, 6.055], [5.452, 10.163, 7.771], [8.366, 7.775, 5.632], [2.565, 2.783, 10.201], [2.732, 6.909, 7.328], [2.023, 6.706, 12.399], [0.962, 0.732, 5.447], [0.993, 8.858, 11.603], [3.658, 0.065, 10.211], [1.296, 8.037, 12.97], [9.45, 2.54, 5.696], [2.49, 1.681, 7.185], [3.896, 7.949, 10.879], [7.912, 9.303, 5.973], [4.683, 9.391, 10.79], [6.106, 9.219, 9.942], [9.066, 6.73, 6.687], [3.2, 6.511, 11.314], [4.341, 6.862, 6.983], [4.889, 5.607, 6.078], [5.549, 1.072, 12.578], [9.337, 5.275, 6.005], [9.725, 3.711, 9.247], [4.959, 4.45, 15.106], [0.046, 7.358, 7.017], [10.287, 6.067, 15.99], [9.236, 4.764, 10.379], [7.828, 9.237, 7.607], [9.368, 9.861, 21.904], [3.936, 2.961, 19.856], [6.458, 2.319, 16.039], [-0.02, 1.111, 21.625], [6.699, 8.11, 22.996], [5.548, 2.861, 23.435], [4.108, 2.859, 21.915], [2.74, 9.852, 23.377], [9.216, 9.989, 19.772], [0.295, 6.361, 23.441], [8.897, 4.544, 17.785], [5.548, 6.364, 23.435], [7.48, 5.086, 15.016], [1.541, 10.256, 18.805], [6.7, 4.611, 23.001], [2.738, 6.356, 23.389], [5.993, 10.164, 15.891], [-0.019, 4.609, 21.628], [9.365, 2.861, 21.907], [10.21, 9.852, 18.011], [2.702, 1.109, 21.43], [5.228, 4.609, 21.619], [2.739, 2.851, 23.394], [1.654, 2.695, 19.01], [9.366, 6.361, 21.904], [3.683, 6.462, 19.518], [0.296, 2.858, 23.444], [8.349, 0.623, 17.593], [9.224, 2.786, 19.73], [0.682, 7.94, 18.584], [8.167, 8.085, 15.003], [4.325, 1.143, 15.849], [9.963, 6.448, 18.039], [6.527, 9.723, 19.412], [9.01, 6.223, 14.266], [5.229, 8.107, 21.609], [4.111, 6.357, 21.914], [2.705, 8.097, 21.429], [7.987, 2.865, 23.373], [7.391, 7.962, 19.388], [0.553, 3.51, 16.115], [4.307, 1.172, 17.784], [1.448, 8.106, 23.014], [1.446, 4.606, 23.02], [7.956, 4.611, 21.416], [10.342, 7.729, 13.688], [2.643, 8.406, 18.976], [7.955, 1.115, 21.416], [6.696, 1.112, 22.998], [8.968, 6.347, 19.779], [3.048, 1.139, 19.275], [7.987, 9.862, 23.365], [2.701, 4.466, 19.314], [2.929, 8.482, 17.024], [7.527, 0.908, 19.43], [2.703, 4.599, 21.436], [0.297, 9.859, 23.442], [4.112, 9.857, 21.907], [5.518, 7.153, 14.229], [1.448, 1.107, 23.016], [0.165, 9.263, 15.991], [-0.016, 8.111, 21.62], [7.533, 4.416, 19.306], [5.548, 9.861, 23.428], [7.988, 6.365, 23.368], [8.649, 8.102, 17.794], [7.958, 8.109, 21.413], [6.659, 2.666, 19.349], [6.356, 6.212, 19.625], [5.226, 1.111, 21.613], [-0.09, 3.15, 18.153], [6.306, 8.204, 15.733], [2.853, 2.7, 15.854], [4.342, 5.585, 11.995], [8.585, 0.439, 14.991], [1.953, 9.18, 15.734], [7.36, 0.842, 16.17], [5.109, 6.01, 18.291], [4.757, 1.418, 13.925], [5.78, 7.442, 17.418], [0.872, 5.027, 18.579], [9.627, 10.054, 12.966], [5.804, 5.378, 13.375], [9.525, 9.236, 14.582], [3.701, 4.926, 17.566], [3.379, 4.402, 15.925], [4.892, 2.015, 11.382], [2.401, 0.408, 15.751], [0.369, 1.36, 17.089], [9.228, 1.434, 13.314], [6.256, 4.755, 17.65], [6.482, 4.062, 16.098], [0.598, 1.64, 14.332]]}, "run_times": ["melt and quench of 2 cells with the learned potential PET-MAD, 64 runs (165 atoms): 3,810 to 7,407 s each on 4 vCPUs (AMD EPYC).", "r²SCAN relaxation, 127 runs (165 atoms): 298 to 1,766 s each on 16 vCPUs (AMD EPYC, Intel Xeon).", "HSE06 single point, 4 runs (165 atoms): 636 to 881 s each on 16 vCPUs (AMD EPYC, Intel Xeon)."]}